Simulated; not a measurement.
{"subject": "a clean grain boundary", "material": "Ru (hcp)", "boundary": "(20-21)[1-210] symmetric tilt boundary", "method": "Plane-wave PAW DFT in our DFT code, at 0 K, without vibrations or spin–orbit coupling. The cell is a periodic bicrystal of 44 atoms, with two equivalent boundaries about 13 Å apart. r²SCAN relaxed its atoms (to 0.01 eV/Å, from a shaken start in place of the program's test for saddles) and its third vector, with the other two held at r²SCAN's bulk lattice. The boundary's energy is the bicrystal's excess over the perfect crystal, on the same k-points in the plane. The work of separation is the energy to part one boundary into two faces in the same repeat, so it has no plastic work and no larger reconstruction. The faces are as the cut leaves them, and may keep part of the boundary. r²SCAN relaxed the faces on a coarser mesh, and their energy is on the bicrystal's. The values in PBEsol and RPBE are single points on r²SCAN's structures, scaled evenly to each method's own bulk volume. The bicrystal's mesh has 144 k-points, a Gaussian smearing of 0.15 eV is extrapolated to none, and the smooth cutoff's middle is 450 eV in r²SCAN, 450 eV in PBEsol and 450 eV in RPBE. The search for lower electronic states was on for these energies.", "search": "Potentials only proposed the structures. 1,447 trials, many with annealing, varied the grains' slide and the boundary's number of atoms, in repeats of up to 4 coincidence cells. Most ran on the learned potential NEP89, and the learned potential PET-MAD ranked the best. The first two searches, which were independent, ended on the same energy. No other form came close on the potential, and r²SCAN relaxed this one. The cut is the weakest that the potential found among 29 flat and wavy ones.", "lab_check": "This sort missed its lab check, of clean boundaries in metals. The median of three of our higher-energy boundaries stood for a polycrystal. The energies were measured hot, and ours are at 0 K. Works of separation are unchecked.", "our_tests": "These are of samples from all our crystals. Of 62 boundaries searched again, about three times as long and from other seeds, 4 fell by 3 to 5% in energy and no other by over 1%. In 30, grains 1.7 times as thick changed the energy by 1.3% on average (at most 6.5%), and the excess volume by 0.03 Å (10% of its mean). Relaxing 13 again, with no symmetry and the program's own tolerances and test for saddles, left 12 within 0.5%, while one grain of the other transformed. On six, VASP's r²SCAN was within 3% of our DFT code's in the work of separation, and in the energy within 4%, or 0.003 J/m² for a twin of 0.02.", "geometry": {"relation": "The upper grain is the lower one turned by 180° about the boundary's normal.", "disorientation_deg": 31, "lower_grain's_directions": {"x": "[1-210]", "y": "[10-1-4]"}, "r²SCAN_lattice_constants_A": [2.704, 2.704, 4.262], "in_series": ["symmetric tilt about [1-210], at 149° (the tilt angle, which is 0° on (0001))", "twins by 180° about the boundary's normal"]}, "boundary_energy_J_m2": {"r²SCAN": 1.03, "PBEsol": 1.095, "RPBE": 0.945}, "work_of_separation_J_m2": {"r²SCAN": 5.5, "PBEsol": 5.85, "RPBE": 4.62}, "agreement": "The methods agree on the sign of the boundary's energy, and span 15% of r²SCAN's value. The methods agree on the sign of the work of separation, and span 22% of r²SCAN's value.", "r²SCAN_form": {"about": "A bond joins atoms within 3.24 Å. An atom is disturbed if its nearest shells, of twelve or more atoms, lie, as a root mean square, over a tenth of the shortest bond from their places in either grain. A hole's radius is the distance from its middle to the nearest nucleus. Counts are for one boundary.", "excess_volume_A3_per_A2": 0.12, "repeat_in_coincidence_cells": 1, "repeat's_area_A2": 23.9, "the_boundary's_plane_is": "a mirror", "disturbed_atoms_per_nm2": 25.1, "net_bonds_missing_per_nm2": 12.5, "bonds_cut_in_separation_per_nm2": 41.8, "shortest_distances_A": {"bicrystal": {"Ru–Ru": 2.35}, "bulk": {"Ru–Ru": 2.64}}, "roomiest_hole's_radius_A": {"bicrystal": 2.03, "bulk": 1.89}}, "r²SCAN_sites": {"about": "The 4 most disturbed of the boundary's unlike sites, and then the bulk's.", "columns": ["element", "height_over_the_boundary_A", "in_each_repeat", "bonds", "shortest_bond_A", "mean_bond_A", "voronoi_volume_A3", "bader_charge_e"], "rows": [["Ru", 0.0, 1, 12, 2.64, 2.74, 14.7, 0.0], ["Ru", 0.0, 1, 12, 2.64, 2.66, 13.4, -0.02], ["Ru", 1.18, 2, 10, 2.35, 2.62, 13.9, 0.0], ["Ru", 1.33, 2, 11, 2.62, 2.66, 13.9, 0.01], ["Ru", "bulk", null, 12, 2.64, 2.67, 13.5, 0.0]]}, "r²SCAN_structure": {"about": "The relaxed bicrystal, in Cartesian Å. One boundary lies at z = 12.54, and the other at about 0.", "cell": [[2.704, 0.0, 0.0], [-1.352, 8.84, 0.0], [0.0, 0.0, 25.071]], "atoms": ["Ru 1.35 8.22 0.00", "Ru 1.35 1.65 0.00", "Ru 1.35 4.11 1.18", "Ru 0.00 6.35 1.33", "Ru 1.35 0.00 2.20", "Ru 0.00 2.25 2.37", "Ru 0.00 4.71 3.39", "Ru 1.35 7.00 3.52", "Ru 0.00 0.61 4.48", "Ru 1.35 2.86 4.66", "Ru 1.35 5.35 5.61", "Ru 0.00 7.61 5.81", "Ru 1.35 1.23 6.73", "Ru 0.00 3.49 6.92", "Ru 0.00 5.98 7.87", "Ru 1.35 8.23 8.05", "Ru 0.00 1.85 9.01", "Ru 1.35 4.13 9.15", "Ru 1.35 6.59 10.17", "Ru 0.00 8.84 10.33", "Ru 1.35 2.49 11.20", "Ru 0.00 4.73 11.36", "Ru 0.00 0.62 12.54", "Ru 0.00 7.19 12.54", "Ru 0.00 4.73 13.71", "Ru 1.35 2.49 13.87", "Ru 0.00 8.84 14.74", "Ru 1.35 6.59 14.91", "Ru 1.35 4.13 15.92", "Ru 0.00 1.85 16.06", "Ru 1.35 8.23 17.02", "Ru 0.00 5.98 17.20", "Ru 0.00 3.49 18.15", "Ru 1.35 1.23 18.34", "Ru 0.00 7.61 19.26", "Ru 1.35 5.35 19.46", "Ru 1.35 2.86 20.41", "Ru 0.00 0.61 20.59", "Ru 1.35 7.00 21.55", "Ru 0.00 4.71 21.68", "Ru 0.00 2.25 22.70", "Ru 1.35 0.00 22.87", "Ru 0.00 6.35 23.74", "Ru 1.35 4.11 23.90"]}, "run_times": ["search for the boundary's low forms, on the learned potential NEP89 (in LAMMPS) and the learned potential PET-MAD, 2 runs: 432 to 522 s each on 16 vCPUs (AMD EPYC).", "r²SCAN relaxation of the bulk, in our DFT code (2 atoms): 21 s on 16 vCPUs (AMD EPYC).", "r²SCAN relaxation of one form of the boundary, with single points of it and of the perfect crystal, in our DFT code (44 atoms): 110 s on 16 vCPUs (AMD EPYC).", "search for the boundary's lowest vacancy and self-interstitial, on the search's potentials (132 atoms): 161 s on 16 vCPUs (AMD EPYC).", "r²SCAN relaxation of the boundary's supercell, in our DFT code, 2 runs (132 atoms): 30 to 189 s each on 16 vCPUs (AMD EPYC).", "search for the weakest cut, on the learned potential PET-MAD (44 atoms): 49 s on 16 vCPUs (AMD EPYC).", "r²SCAN relaxation and single point of the cleaved cell, in our DFT code (44 atoms): 542 s on 16 vCPUs (AMD EPYC).", "r²SCAN single points of the bicrystal and the perfect crystal, in our DFT code (44 atoms): 512 s on 16 vCPUs (AMD EPYC).", "PBEsol relaxation of the bulk, in our DFT code (2 atoms): 17 s on 16 vCPUs (AMD EPYC).", "PBEsol single points of the bicrystal and the perfect crystal, in our DFT code (22 atoms): 238 s on 16 vCPUs (AMD EPYC).", "PBEsol single point of the cleaved cell, in our DFT code (44 atoms): 216 s on 16 vCPUs (AMD EPYC).", "RPBE relaxation of the bulk, in our DFT code (2 atoms): 17 s on 16 vCPUs (AMD EPYC).", "RPBE single points of the bicrystal and the perfect crystal, in our DFT code (22 atoms): 333 s on 16 vCPUs (AMD EPYC).", "RPBE single point of the cleaved cell, in our DFT code (44 atoms): 269 s on 16 vCPUs (AMD EPYC)."]}